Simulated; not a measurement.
{"formula": "TaNb5C6", "space_group": "C2/m", "property": "optical response and colour of a metal", "method": {"name": "r²SCAN", "program": "dft", "known_error": "In our tests on 21 metals, its reflectance near 633 nm missed the measured one by 4 percentage points in the median, but by 19 to 28 in copper, TiN and AuAl₂, and in an earlier test by 38 in VN."}, "notes": ["The spectrum is that of independent particles, without local fields or spin–orbit coupling. The free electrons' damping isn't calculated, but taken as 0.1 eV. The transitions between bands are smeared by 0.1 eV, and their lifetimes, which would smooth peaks and dips, are left out.", "A reflectance is a flat surface's at normal incidence, and the colour is that of its mirror reflection in daylight. They and ε are means over polarisations. The film is free-standing and has that mean ε, and the sunlight is AM1.5G. The sphere is far smaller than the wavelength, and a value for a range is a mean over photon energy. The dip is the lowest clear local minimum from 390 to 750 nm, and its place is only rough.", "The lowest plasmon is taken as the first energy at which ε₁ rises through zero with an ε₂ under 2, or under 5 if that zero is sharp. The strongest peak of energy loss can lie far higher. Over 8 eV ε₁ often grazes zero, so the plasmon can be many eV wide, and another zero could have counted. Its energy hasn't been tested against measurement."], "values": {"unscreened_plasma_energy_of_free_electrons_eV": 6.95, "least_unscreened_plasma_energy_over_polarisations_eV": 6.76, "polarisation_of_plasmon_and_onset": "none, as they are those of the mean ε", "lowest_plasmon_eV": 18.12, "interband_onset_eV": null, "reflectance_percent": {"450 nm": 32, "550 nm": 44, "633 nm": 50, "650 nm": 52}, "permittivity_at_633_nm": {"ε1": -3.3, "ε2": 9.6}, "dip_in_reflectance": {"wavelength_nm": 450, "reflectance_percent": 32}, "interband_ε2": {"0.5 eV": 34, "0.75 eV": 30, "1 eV": 11, "1.25 eV": 8.2, "1.5 eV": 8.6, "2 eV": 9.1, "3 eV": 8.3, "5 eV": 13}, "plasmonic_quality_−ε1/ε2_at_633_nm": 0.34, "colour_CIELAB": {"L*": 72, "a*": 3, "b*": 13, "C*": 13}, "sunlight_absorbed_by_an_opaque_piece_percent": 36, "daylight_through_a_10_nm_film_percent": 43, "width_of_hyperbolic_range_eV": 0.0, "absorption_of_a_small_sphere_in_water_um2_per_um3": {"400 to 700 nm": 21, "700 to 1350 nm": 5.8}, "mean_interband_ε2_from_800_to_2500_nm": 17}, "structure": {"cell": {"a": 5.484, "b": 9.503, "c": 5.486, "beta": 109.48}, "sites": [["Ta", "2a", 0, 0, 0], ["Nb", "2d", 0, 0.5, 0.5], ["Nb", "4g", 0, 0.3326, 0], ["Nb", "4h", 0, 0.1679, 0.5], ["C", "4i", 0.2482, 0, 0.7517], ["C", "8j", 0.2483, 0.1652, 0.2486]], "relaxed_in": "r²SCAN", "starting_structure": "a calculated one from the Alexandria database"}, "ground_state": {"method": "r²SCAN", "program": "dft", "energy_above_hull_meV_per_atom": 9, "magnetic_order": "none"}, "notes_on_the_results": {"notes": ["The free electrons' plasma energy is 6.95 eV (7.1 at 29° from a, 7.0 along b and 6.8 at 49° from c). The mean ε₁ first rises through zero at 2.37 eV, but with an ε₂ of 8.5 that is too damped to count as a plasmon. The lowest zero that is sharp, or has little loss, is the plasmon at 18.12 eV.", "Up to 8 eV, the mean ε₂ of the transitions between bands has a local peak of 18 at 3.8 eV. It is already over 1 at 0.3 eV, the lowest energy that is looked at, so no onset is given. A clear window, in which it stays under 1 just above the plasmon, is looked for only where the plasmon lies under 5 eV.", "Between 0.5 and 5 eV, a small sphere of it in water absorbs with its most prominent peak at 2.36 eV, where its cross-section for each volume is 25 μm² per μm³ and ε is −0.24 + 8.5i for the polarisation that absorbs most. By 5 eV that cross-section has risen further, to 37. The sphere's plasmon needs ε₁ near −3.5 and a small ε₂."]}, "run_times": {"this_property": ["r²SCAN single point with independent-particle optics (12 atoms, 8×8×8 k-mesh, 75 empty bands): 17 min on 16 vCPUs (AMD EPYC)."]}}